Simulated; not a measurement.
{"formula": "K3Au3Bi2", "space_group": "R-3m", "property": "band gap", "method": {"name": "HSE06, without phonons or spin–orbit coupling, but for the values that name the coupling", "program": "dft", "known_error": "In our tests on 56 compounds of Tl, Pb or Bi, HSE06 without spin–orbit coupling missed the measured gap by 0.5 eV on average, and was usually too wide."}, "notes": ["HSE06's band edges were sought on its k-mesh, at points where the ground state's bands lie at or near their edges, and where its own levels pointed to a narrower gap. So a place that symmetry doesn't fix is usually taken from those bands, and is only rough.", "The change that spin–orbit coupling makes to the gap is from HSE06 made self-consistent with it.", "In our tests on 16 gaps under 4 eV, HSE06 with the coupling was 0.2 eV narrower than measured on average, and it can be 1 eV narrower in an ionic crystal.", "Coordinates of k are in the reciprocal axes of the conventional cell.", "The remaining notes are on the crystal's structure and ground state.", "The ground state's two gaps alone don't show whether spin–orbit coupling has inverted the bands."], "caution": "Some of these results are doubtful; see the notes after them.", "structure": {"cell": {"a": 6.153, "c": 21.991}, "sites": [["K", "3a", 0, 0, 0], ["K", "6c", 0, 0, 0.4231], ["Au", "9d", 0.5, 0, 0.5], ["Bi", "6c", 0, 0, 0.2637]], "relaxed_in": "r²SCAN+rVV10", "starting_structure": "a calculated one, made by putting other elements into a structure from the Materials Project or the Crystallography Open Database and relaxing it with the learned potential PET-OMat"}, "values": {"band_gap_eV": 1.2, "gap_type": "indirect, but nearly direct", "valence_top_at": "near k = (0.16, 0.42, 1)", "conduction_bottom_at": "zone-boundary point k = (0, 0, 1.5)", "least_direct_gap_eV": 1.21, "least_direct_gap_at": "zone-boundary point k = (0, 0, 1.5)", "band_gap_with_spin_orbit_eV": 0.74, "gap_type_with_spin_orbit": "direct, or nearly so", "least_direct_gap_with_spin_orbit_eV": 0.74}, "ground_state": {"method": "r²SCAN+rVV10", "program": "dft", "energy_above_hull_meV_per_atom": 0, "band_gap_eV": 0.95, "band_gap_with_spin_orbit_eV": 0.52, "magnetic_order": "none"}, "notes_on_the_results": {"notes": ["In so narrow a gap the coupling may have inverted the bands, which this calculation doesn't check."]}, "run_times": {"this_property": ["HSE06 single point with band energies, 2 runs (8 atoms, bands at 4 k-points): 17 s (50 k-points) and 50 s (108 k-points) on 16 vCPUs (AMD EPYC).", "HSE06+SOC single point with band energies (8 atoms, 50 k-points, bands at 1 k-point): 1.9 min on 32 vCPUs (Intel Xeon).", "Together these used 77 vCPU-minutes."]}}